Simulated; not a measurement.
{"formula": "Ba2Mg6In3", "space_group": "P-62m", "property": "Bader charges", "method": {"name": "r²SCAN, with Bader's analysis of the density", "program": "our DFT code", "known_error": "In our tests on over 100 crystals, our DFT code's and VASP's mean charges of an element differed by 0.01 e in the median, and by about 0.3 e at most, in perchlorates, where our DFT code's match a calculation with all the electrons."}, "notes": ["Sites are numbered by element in the order of the structure's list, and are given only where an element's atoms differ by 0.05 e or more.", "A Bader charge is not an oxidation state: in a salt it's usually smaller, and in an alloy it also counts how the atoms share the space.", "Our own script averages the atoms' charges, and gives any maximum of the density on a bond between two like atoms of a non-metal or metalloid to those atoms.", "Electrons between the atoms, as in an electride, count as an atom's unless the density has a maximum there."], "structure": {"cell": {"a": 8.941, "c": 4.846}, "sites": [["Ba", "2c", "1/3", "2/3", 0], ["Mg", "3f", 0.1978, 0, 0], ["Mg", "3g", 0.717, 0, 0.5], ["In", "3g", 0.3751, 0, 0.5]], "relaxed_in": "r²SCAN", "starting_structure": "a calculated one from the Alexandria database"}, "values": {"mean_charges_e": {"Ba": 1.21, "Mg": 0.88, "In": -2.56}, "charges_of_unlike_sites_e": {"Mg1": 0.64, "Mg2": 1.12}, "mean_basin_volumes_Å3": {"Ba": 31.4, "Mg": 16.4, "In": 58.1}}, "ground_state": {"method": "r²SCAN", "program": "our DFT code", "energy_above_hull_meV_per_atom": 64, "magnetic_order": "none"}, "run_times": {"this_property": ["Our DFT code, r²SCAN single point with Bader charges (11 atoms, 360 k-points): 34 s on 4 vCPUs (AMD EPYC)."]}}